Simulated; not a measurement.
{"formula": "SrCaMg2F8", "space_group": "I-4", "property": "point defect", "of": {"defect": "Ca vacancy"}, "method": {"name": "r²SCAN supercell at one k-point, searched from several starting structures in PBEsol, corrected for its size, and set against HSE06's band edges", "program": "VASP 6.6.1, with our DFT code for the band edges and the permittivity, and pydefect 0.10.1 for the correction"}, "notes": ["Charges from +2 to −2 were calculated, in a supercell of 60 atoms whose images lie 10.1 Å apart. There, at one mean-value k-point, away from Γ, VASP relaxed eleven defect structures with PBEsol, and then, with r²SCAN, the best at each charge that the defect held. A relaxation stops, often at its first step in the second functional, once it is predicted to gain under 4 meV more in the first or 8 meV in the second, and that gain is counted. One that runs out of steps may have up to 50 meV left. The size correction (after Kumagai and Oba) uses a static permittivity of 10.6 to 13.9 by axis.", "The remaining notes are on the crystal's structure and ground state.", "The gap of a halide in r²SCAN is typically 25 to 35% too narrow, by our tests."], "caution": "Some of these results are doubtful; see the notes after them.", "structure": {"cell": {"a": 5.33, "c": 11.206}, "sites": [["Sr", "2a", 0, 0, 0], ["Ca", "2c", 0, 0.5, 0.25], ["Mg", "2b", 0, 0, 0.5], ["Mg", "2d", 0, 0.5, 0.75], ["F", "8g", 0.165, 0.252, 0.4089], ["F", "8g", 0.1827, 0.749, 0.8346]], "relaxed_in": "r²SCAN", "starting_structure": "a calculated one from the Alexandria database"}, "values": {"stable_charges": null, "transition_levels": null, "formation_energy_with_fermi_level_at_valence_band_top_eV": null, "formation_energy_with_fermi_level_in_mid_gap_eV": null}, "ground_state": {"method": "r²SCAN", "program": "our DFT code", "energy_above_hull_meV_per_atom": 67, "magnetic_order": "none"}, "notes_on_the_results": {"notes": ["The band edges are HSE06's, by our DFT code, 9.2 eV apart. Aligned by the mean electrostatic potential, HSE06's valence-band top lies 1.07 eV below r²SCAN's, and its conduction-band bottom 0.33 eV above r²SCAN's, whose gap is 7.75 eV with the supercell's settings. Unless it is said below, a deep level stays put while those edges move, so its depth changes by that edge's shift.", "The defect's levels aren't settled, since at a charge of 0 and −2 the whole cell rearranged. Started from the same rearrangement, the perfect supercell gains nothing that matters in PBEsol, so the rearrangement is the defect's own, and reaches too far for this cell.", "These further numbers aren't settled. States at a charge of 0 and −2 aren't counted, since the whole cell rearranged. If they are counted, then by r²SCAN's own states, at 0 and −2, (0/−2) lies 1.15 eV above the valence-band top. The formation energy in mid-gap is then −3.02 eV, under the conditions of growth that favour the defect most."], "on_the_method": {"known_error": "This sort of defect wasn't checked systematically, but donors' levels deeper than 0.1 eV were 0.4 eV from measured ones on average, and anion vacancies' 0.6 eV; formation energies were 0.5 eV off for Schottky and Frenkel pairs, nearly all in halides, and a like calculation of neutral oxygen vacancies was 0.8 eV off."}}, "run_times": {"this_property": ["Our DFT code, r²SCAN single point (12 atoms, 75 k-points): 9 s on 4 vCPUs (Intel Xeon).", "Our DFT code, HSE06 single point with band energies (12 atoms, 32 k-points, bands at 1 k-point): 19 s on 16 vCPUs (AMD EPYC).", "Our DFT code, r²SCAN single point with band energies (12 atoms, 128 k-points, bands at 4 k-points): 15 s on 4 vCPUs (Intel Xeon).", "Our DFT code, r²SCAN DFPT Γ-point phonons, permittivity and Born charges with their ground state (12 atoms, 75 k-points, further k-points of its own for the field's response): 37 s on 16 vCPUs (Intel Xeon).", "pydefect, finite-size charge corrections, 4 runs: 2 to 4 s each on 4 vCPUs (AMD EPYC), summing to 11 s.", "Its runs, timed or not, include those on the perfect crystal, and any on an element, but not those behind its hull of competing phases."]}}